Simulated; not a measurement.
{"formula": "NaHoP2O7", "space_group": "P2_1/c", "property": "band gap", "method": {"name": "HSE06, without phonons or spin–orbit coupling", "program": "our DFT code"}, "notes": ["Real 4f levels can lie within the gap, and absorb light below it.", "Coordinates of k are in the reciprocal axes of the conventional cell.", "The remaining notes are on the crystal's structure and ground state.", "Ho is calculated as trivalent, with its 4f electrons held in the core, so their moment and levels are left out. Its PAW file is pslibrary's, regenerated with an added f projector that was set by agreement with VASP."], "values": {"band_gap_eV": 7.33, "gap_type": "direct", "valence_top_at": "Γ", "conduction_bottom_at": "Γ", "least_direct_gap_eV": 7.33}, "structure": {"cell": {"a": 8.632, "b": 5.366, "c": 13.977, "beta": 110.16}, "sites": [["Na", "4e", 0.0546, 0.2215, 0.3345], ["Ho", "4e", 0.2475, 0.2342, 0.6472], ["P", "4e", 0.189, 0.7153, 0.4775], ["P", "4e", 0.3132, 0.7444, 0.3122], ["O", "4e", 0.0295, 0.6981, 0.8968], ["O", "4e", 0.1878, 0.0642, 0.9972], ["O", "4e", 0.215, 0.5067, 0.273], ["O", "4e", 0.2162, 0.5299, 0.7553], ["O", "4e", 0.2367, 0.6348, 0.0747], ["O", "4e", 0.3315, 0.7285, 0.9301], ["O", "4e", 0.487, 0.7324, 0.3116]], "relaxed_in": "r²SCAN", "starting_structure": "a calculated one from the Materials Project"}, "ground_state": {"method": "r²SCAN", "program": "our DFT code", "energy_above_hull_meV_per_atom": 19, "band_gap_eV": 6.2, "magnetic_order_without_4f_moments": "none"}, "notes_on_the_results": {"notes": ["The valence bands are as high at a point near k = (0.08, 0, −0.42), to within 0.01 eV."], "on_the_method": {"known_error": "In our tests on 19 crystals other than halides to which it gave over 6 eV, HSE06 missed the measured gap, mostly an edge of absorption, by 0.65 eV on average, and was usually too narrow."}}, "run_times": {"this_property": ["Our DFT code, HSE06 single point with band energies (44 atoms, 12 k-points, bands at 7 k-points): 10 min on 16 vCPUs (AMD EPYC)."]}}